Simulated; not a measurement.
{"material": "Pa-3 PdAs₂(111) on Fm-3m Cu(111)", "family": "joints between two conductors", "design": {"substrate": "Cu", "film": "PdAs2", "fit": 1}, "method": "One abrupt interface between two stoichiometric slabs in vacuum, at 0 K, with the film strained to the substrate. Indices are on the axes of each space group's standard setting. Each crystal was relaxed beforehand in r²SCAN+rVV10 in VASP. The learned potential PET-MAD ranked its faces and endings, and with D3 chose the arrangement, and but for magnetic metals and some other magnets set the film's thinning and inner displacements and each slab's far face, which DFT holds as they are. r²SCAN+rVV10 in our DFT code (PAW, 480 eV, dipole correction) relaxed up to 6 Å on each side of the interface, and the same atoms of each slab alone, for up to three pairs of endings. The values are those of the pair with the highest work of separation less the cost of its two cuts, which is the potential's less what the bare slabs gain in DFT.", "check_against_measurements": {"summary": "The works were compared with published values for 30 pairs. The 6 pairs of solid elements, whose values rest on estimated surface energies, were 0.27 J/m² off (root mean square), but the 24 of a metal on a carbide, nitride or boride, mostly measured as liquid drops and then raised by 28% (the median by which the solid metals' calculated surface energies exceed their liquids' measured surface tensions), were 1.3 J/m² too high on average, and their differences hardly beat predicting none (1.15 against 1.26 J/m²). The work functions of 41 faces, nearly all of elements, were 0.31 eV off, and 0.11 eV too low on average. Works between other compounds, and the distance, are unchecked. About a fifth of the library was added after this comparison: most of its magnets, ordered alloys and semimetals, every crystal of over 24 atoms, and those with Pr, Nd or a noble gas.", "properties": {"work of separation": {"bar": "missed, with an error in a change of 1.18 J/m², against a bar of 0.45 and 1.44 for predicting no change", "least_change_taken_as_resolved": "1.45 J/m²"}, "contact potential": {"bar": "missed, with an error in a change of 0.41 eV, against a bar of 0.30 and 0.82 for predicting no change", "least_change_taken_as_resolved": "0.45 eV"}}}, "warnings": ["Nothing tests how far the two crystals would react in time, or whether this interface could be grown. Other faces, endings or oxygen contents can give very different values."], "substrate": {"formula": "Cu", "space_group": "Fm-3m", "lattice_lengths_A": [3.569, 3.569, 3.569], "face": "(111)", "cells_in_the_ending": 1, "outer_planes_before_relaxing": "Cu, Cu at 2.1 Å", "bare_work_function_eV": 4.95}, "film": {"formula": "PdAs2", "space_group": "Pa-3", "lattice_lengths_A": [6.01, 6.01, 6.01], "face": "(111)", "cells_in_the_ending": 1, "outer_planes_before_relaxing": "As₃, As at 0.8 Å, Pd₄ at 1.3 Å, As at 1.9 Å", "on_the_relaxed_bare_face": "each element's outermost atom lies at a depth of 0.0 Å for As and 0.9 Å for Pd", "note": "The lattice lengths are the unstrained crystal's, and the bare levels the strained film's.", "bare_work_function_eV": 4.94}, "fit": "1 cell of PdAs₂(111) on 12 of Cu(111), with [10-1] along [1-21], in 66.2 Å² and 120 atoms; the film is strained by +2.9% and +2.9% in the plane and −2.7% along its normal", "values": {"work_of_separation_J_per_m2": 2.42, "shortest_distance_across_A": 2.33, "contact_potential_eV": -0.01}, "standard_errors": {"work_of_separation_J_per_m2": 0.02, "contact_potential_eV": 0.14, "shortest_distance_across_A": 0.04}, "definitions": {"work_of_separation_J_per_m2": "The energy to part the interface into two relaxed slabs, with the film still strained.", "shortest_distance_across_A": "The shortest distance between an atom of the substrate and one of the film.", "contact_potential_eV": "The film's work function less the substrate's, on the bare faces that join.", "standard_errors": "Rough allowances for tied endings, a field in a slab, charge in r²SCAN's bands or a semimetal's gap on the k-mesh. They aren't statistical, and leave out the method's own error."}, "search": ["the learned potential PET-MAD, with D3's dispersion, relaxed 48 placings of 3 pairs of endings, and has a work of separation of 2.63 J/m² for this one", "PdAs₂ ends, before relaxing and in one cell of its face, in As₃, As at 0.8 Å, Pd₄ at 1.3 Å, As at 1.9 Å"], "other_endings": ["in the same DFT with PdAs₂ ending in As, Pd₄ at 0.5 Å, As at 1.0 Å, As₃ at 1.9 Å, which ranks 0.06 J/m² behind: contact potential −0.30 eV and work of separation 2.37 J/m², with a bare work function of 4.65 eV for PdAs₂ and As–Cu nearest across (its joined cell's furthest atom, of As, moved 0.26 Å)", "in the same DFT with PdAs₂ ending in As₃, As₃ at 0.8 Å, As at 1.6 Å, Pd₄ at 2.1 Å, which ranks 0.41 J/m² behind: contact potential −0.05 eV and work of separation 2.01 J/m², with a bare work function of 4.90 eV for PdAs₂ and As–Cu nearest across (its joined cell's furthest atom, of As, moved 0.39 Å; less sure, for a rearranged bare slab)", "another pair of endings ties with the first, in this ranking or in the potential's alone, so its values could have come first"], "bonding": "shortest distance across 2.33 Å (As–Cu, the film's atom first); contacts within 1.17 times their covalent radii and 0.7 Å of both atoms' shortest: As–Cu 18.1 per nm² at 2.33–2.48 Å, Pd–Cu 13.6 per nm² at 2.91–3.11 Å", "structure": {"cell_A": [[0.0, 8.743, 0.0], [-7.572, -4.372, 0.0], [0.0, 0.0, 38.4]], "symbols": "Cu Cu Cu Cu Cu Cu Cu Cu Cu Cu Cu Cu Cu Cu Cu Cu Cu Cu Cu Cu Cu Cu Cu Cu Cu Cu Cu Cu Cu Cu Cu Cu Cu Cu Cu Cu Cu Cu Cu Cu Cu Cu Cu Cu Cu Cu Cu Cu Cu Cu Cu Cu Cu Cu Cu Cu Cu Cu Cu Cu Cu Cu Cu Cu Cu Cu Cu Cu Cu Cu Cu Cu As As As As Pd Pd Pd Pd As As As As As As As As Pd Pd Pd Pd As As As As As As As As Pd Pd Pd Pd As As As As As As As As Pd Pd Pd Pd As As As As", "substrate_atoms": 72, "positions_from_the_learned_potential_A": [[-5.05, -1.46, 7.26], [-6.31, -0.73, 9.29], [-6.3, -2.18, 11.32], [-5.04, -1.47, 13.35], [-6.29, -0.73, 15.36], [-6.37, -2.22, 17.34], [-2.52, 7.28, 7.26], [-3.79, -0.73, 9.29], [-3.78, 6.56, 11.32], [-2.52, -1.45, 13.34], [-3.79, -0.73, 15.37], [-3.76, 6.53, 17.38], [-3.79, 0.72, 7.26], [-5.05, 1.45, 9.29], [-5.04, 0.0, 11.32], [-3.8, 0.73, 13.36], [-5.05, 1.45, 15.46], [-5.02, -0.0, 17.5], [-5.05, 2.91, 7.26], [-6.31, 3.64, 9.29], [-6.3, 2.19, 11.32], [-5.04, 2.92, 13.4], [-6.31, 3.66, 15.46], [-6.33, 2.2, 17.52], [-1.26, 0.72, 7.26], [-2.52, 1.45, 9.29], [-2.52, 0.0, 11.32], [-1.27, 0.74, 13.35], [-2.55, 1.48, 15.38], [-2.56, 0.0, 17.37], [-2.52, 2.91, 7.26], [-3.79, 3.64, 9.29], [-3.78, 2.19, 11.32], [-2.53, 2.92, 13.35], [-3.77, 3.65, 15.46], [-3.78, 2.18, 17.53], [-3.79, 5.1, 7.26], [-5.05, 5.82, 9.29], [-5.04, 4.37, 11.32], [-3.78, 5.09, 13.36], [-5.04, 5.8, 15.38], [-5.04, 4.39, 17.52], [-6.31, 5.1, 7.26], [-0.0, 1.45, 9.29], [-7.57, 4.37, 11.32], [-6.3, 5.09, 13.35], [-0.01, 1.45, 15.35], [-0.02, -0.01, 17.51], [-7.57, -1.46, 7.26], [-1.26, 3.64, 9.29], [-1.26, 2.19, 11.32], [-7.57, -1.45, 13.34], [-1.26, 3.67, 15.35], [-1.27, 2.27, 17.34], [-1.26, 5.1, 7.26], [-2.52, 5.82, 9.29], [-2.52, 4.37, 11.32], [-1.25, 5.12, 13.35], [-2.51, 5.83, 15.37], [-2.53, 4.41, 17.5], [-6.31, 0.72, 7.26], [-0.0, 5.82, 9.29], [-7.57, 0.0, 11.32], [-6.3, 0.74, 13.35], [-7.54, 1.48, 15.38], [-7.5, -0.02, 17.35], [-7.57, 2.91, 7.26], [-1.26, 8.01, 9.29], [-1.26, 6.56, 11.32], [-7.56, 2.93, 13.36], [-1.26, -0.72, 15.37], [-1.25, 6.61, 17.37], [-2.41, 3.0, 31.14], [-6.32, 0.6, 31.14], [-6.43, -3.57, 31.14], [-2.54, -1.44, 30.76], [-0.01, 2.93, 30.25], [-0.01, 7.33, 30.25], [-3.77, 5.1, 30.25], [-3.83, 0.73, 30.25], [-5.06, 2.93, 29.88], [-5.65, -2.53, 28.99], [-1.92, 1.79, 29.0], [-0.04, 5.15, 29.0], [-4.47, -0.47, 28.24], [-0.72, -0.26, 28.24], [-2.41, 5.14, 28.24], [-5.06, 2.93, 27.42], [-2.54, -1.44, 26.91], [-2.55, 2.95, 26.9], [-6.29, 0.74, 26.9], [-6.34, -3.65, 26.9], [-0.01, 2.93, 26.41], [-0.59, 6.3, 25.62], [-4.37, 6.11, 25.62], [-2.65, 0.74, 25.62], [-7.01, 3.93, 24.79], [-3.22, 4.12, 24.79], [-4.95, 0.74, 24.8], [-0.01, 2.93, 24.0], [-5.06, 2.93, 23.49], [-5.05, -1.44, 23.51], [-1.28, 0.74, 23.51], [-1.27, 5.12, 23.51], [-2.53, -1.44, 23.09], [-3.18, 1.84, 22.2], [-6.95, 1.84, 22.2], [-5.06, 5.11, 22.21], [-1.98, 3.85, 21.46], [-5.8, -0.2, 21.46], [-7.4, -3.61, 21.46], [-2.54, -1.44, 20.67], [-0.01, 2.93, 20.12], [-0.03, 7.38, 20.08], [-3.72, 5.1, 20.08], [-3.86, 0.69, 20.08], [-5.06, 2.93, 19.49], [-5.16, -1.69, 19.29], [-1.44, 0.96, 19.28], [-1.0, 5.15, 19.29]], "relaxed_positions_A": [[-5.05, -1.46, 7.26], [-6.31, -0.73, 9.29], [-6.3, -2.18, 11.32], [-5.04, -1.47, 13.36], [-6.29, -0.72, 15.38], [-6.37, -2.22, 17.36], [-2.52, 7.28, 7.26], [-3.79, -0.73, 9.29], [-3.78, 6.56, 11.32], [-2.52, -1.46, 13.35], [-3.78, -0.74, 15.4], [-3.75, 6.53, 17.41], [-3.79, 0.72, 7.26], [-5.05, 1.45, 9.29], [-5.04, 0.0, 11.32], [-3.79, 0.73, 13.38], [-5.05, 1.45, 15.48], [-5.02, 0.0, 17.55], [-5.05, 2.91, 7.26], [-6.31, 3.64, 9.29], [-6.3, 2.19, 11.32], [-5.04, 2.92, 13.41], [-6.31, 3.66, 15.48], [-6.33, 2.18, 17.55], [-1.26, 0.72, 7.26], [-2.52, 1.45, 9.29], [-2.52, 0.0, 11.32], [-1.26, 0.73, 13.36], [-2.55, 1.48, 15.4], [-2.56, -0.01, 17.41], [-2.52, 2.91, 7.26], [-3.79, 3.64, 9.29], [-3.78, 2.19, 11.32], [-2.52, 2.92, 13.36], [-3.77, 3.64, 15.49], [-3.77, 2.17, 17.56], [-3.79, 5.1, 7.26], [-5.05, 5.82, 9.29], [-5.04, 4.37, 11.32], [-3.77, 5.09, 13.38], [-5.04, 5.8, 15.4], [-5.04, 4.4, 17.56], [-6.31, 5.1, 7.26], [-0.0, 1.45, 9.29], [-7.57, 4.37, 11.32], [-6.3, 5.09, 13.36], [-0.0, 1.44, 15.38], [-0.01, -0.01, 17.56], [-7.57, -1.46, 7.26], [-1.26, 3.64, 9.29], [-1.26, 2.19, 11.32], [-7.56, -1.46, 13.36], [-1.26, 3.66, 15.39], [-1.27, 2.26, 17.36], [-1.26, 5.1, 7.26], [-2.52, 5.82, 9.29], [-2.52, 4.37, 11.32], [-1.24, 5.11, 13.36], [-2.51, 5.83, 15.4], [-2.53, 4.4, 17.55], [-6.31, 0.72, 7.26], [-0.0, 5.82, 9.29], [-7.57, 0.0, 11.32], [-6.29, 0.73, 13.36], [-7.53, 1.48, 15.41], [-7.5, -0.03, 17.38], [-7.57, 2.91, 7.26], [-1.26, 8.01, 9.29], [-1.26, 6.56, 11.32], [-7.56, 2.92, 13.38], [-1.26, -0.72, 15.4], [-1.25, 6.61, 17.41], [-2.41, 3.01, 31.16], [-6.31, 0.61, 31.16], [-6.43, -3.56, 31.17], [-2.53, -1.43, 30.79], [-0.01, 2.94, 30.28], [-0.01, 7.34, 30.27], [-3.77, 5.1, 30.27], [-3.83, 0.74, 30.27], [-5.06, 2.94, 29.91], [-5.65, -2.52, 29.02], [-1.92, 1.8, 29.02], [-0.04, 5.16, 29.02], [-4.46, -0.46, 28.26], [-0.72, -0.25, 28.26], [-2.41, 5.15, 28.26], [-5.06, 2.94, 27.44], [-2.53, -1.43, 26.94], [-2.55, 2.96, 26.92], [-6.29, 0.75, 26.92], [-6.34, -3.65, 26.92], [-0.01, 2.94, 26.44], [-0.59, 6.31, 25.64], [-4.37, 6.12, 25.64], [-2.65, 0.75, 25.64], [-7.01, 3.93, 24.82], [-3.22, 4.12, 24.82], [-4.95, 0.75, 24.82], [-0.01, 2.94, 24.02], [-5.05, 2.93, 23.53], [-5.06, -1.44, 23.54], [-1.28, 0.75, 23.54], [-1.26, 5.13, 23.54], [-2.54, -1.44, 23.13], [-3.17, 1.84, 22.24], [-6.93, 1.84, 22.25], [-5.05, 5.11, 22.25], [-1.98, 3.87, 21.5], [-5.8, -0.2, 21.51], [-7.4, -3.63, 21.5], [-2.53, -1.43, 20.7], [-0.0, 2.92, 20.22], [-0.04, 7.38, 20.15], [-3.69, 5.09, 20.15], [-3.88, 0.66, 20.14], [-5.06, 2.92, 19.51], [-5.17, -1.74, 19.3], [-1.46, 0.99, 19.31], [-0.98, 5.14, 19.31]], "largest_force_eV_per_A": 0.018}, "run_times": ["structure search with the learned potential PET-MAD and D3 (120 atoms): 302 s on 16 vCPUs (AMD EPYC).", "r²SCAN+rVV10 relaxation of a slab in our DFT code, 7 runs (48 to 120 atoms): 24 to 547 s each on 16 vCPUs (AMD EPYC, Intel Xeon).", "r²SCAN+rVV10 single point of a slab in our DFT code, 7 runs (48 to 120 atoms): 49 to 653 s each on 16 vCPUs (AMD EPYC, Intel Xeon)."]}